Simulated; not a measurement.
{"step": "SiClOC(CH3)(CHC(CH3)(O))* → acac* + SiCl*", "abbreviations": {"acac": "acetylacetonate, C5H7O2"}, "face": "CoSi(100)", "about": "Part of a network of reactions for the thermal atomic layer deposition of CoSi on itself. The slab was cut from the crystal at rev-vdW-DF2's lattice (a = 4.419 Å), and is 7.5 Å thick, with its lowest 50% of atoms held and Co and Si outermost. In rev-vdW-DF2 it had the lowest surface energy, by only 1 to 3%, of 29 endings of 6 low-index faces that aren't polar, each in its smallest cell, at chemical potentials midway between those of the film's equilibria with its two neighbouring solids. In rev-vdW-DF2's tests of this slab with Cl, CO and an adatom, a finer k-mesh than the energies' moved an energy of adsorption by up to 0.008 eV (0.5%), a wider cell (where the site was the same) by 0.005 eV (0.3%), and more held layers by 0.01 eV (0.7%), where the percentages are of those energies' mean size. The clean slab has no moment in rev-vdW-DF2, but r²SCAN+rVV10 has a magnetic state that is 20 meV an atom lower, which isn't used.", "method": "Plane-wave PAW DFT in our DFT code. rev-vdW-DF2 made the structures and vibrations, from starts that learned potentials proposed, and r²SCAN+rVV10, optB88-vdW and RPBE are single points on those structures. optB88-vdW is close kin to rev-vdW-DF2, so their agreement shows little, and RPBE has no dispersion, so it binds large fragments too weakly. A star marks what is adsorbed. Each fragment is alone in its cell on a clean face, where a film that grows is crowded and rough. Energies are electronic, with no zero-point energy unless they say so. The slab is Co48Si48, with its lowest 48 atoms held, in a cell of 1.17 nm² by 25 Å, with a dipole correction. Its k-mesh is 2×2 shifted for structures and 3×3 for energies, which are extrapolated from a Gaussian smearing of 0.2 eV. Each energy had a search for lower electronic states. rev-vdW-DF2's also tested for a magnet, and the other methods have spin only where it found one. Wavenumbers are with the slab held still, so by the reduced mass the stretch of a bond to one of its atoms is too low, by up to about half where that atom is much the lighter. Reactants and products are each at their lowest found, and apart, from runs that aren't among those timed here. Atoms count as bonded within 1.22 times the sum of their covalent radii plus 0.1 Å, and hollows of different stacking aren't told apart.", "search": "The learned potential PET-MAD began 18 scans and 40 guesses with the bonds half made, and refined the lowest, which it also tried at 24 other places. Another learned potential climbed from 32 copies of the lowest tops. DFT tried 1 of the lowest paths, and a lower one may exist. Moves between sites and conformers are taken to be faster than the step. One calculator jumped between all these structures, which is the likely cause of any warning on its trajectory's energy.", "known_errors": ["Against 15 barriers of small molecules on Ru, Rh, Ir and NiAl, derived from measurements (three are those of functionals that match molecular beams, one of them RPBE), the mean absolute error was 0.41 eV (46% of the mean size) in rev-vdW-DF2, 0.50 (55%) in r²SCAN+rVV10, 0.35 (39%) in optB88-vdW and 0.16 (18%) in RPBE. On average rev-vdW-DF2 put the 7 from the gas 0.56 eV (77%) too low, the 5 splittings on the surface 0.29 eV (31%) too low and the 3 recombinations 0.28 eV (22%) too high. In rev-vdW-DF2, 29 differences between them of over 0.2 eV (0.87 on average) were 58% off, and 86% had the right sign. So rev-vdW-DF2 missed our pass mark (0.2 eV and 25%, with differences under 50% off and 85% right in sign). RPBE met it. Trends between faces are barely tested. No measured case had a halogen, a precursor or a large ligand, or was on Mo or a silicide.", "A random 162 steps were searched again on PET-MAD alone, about three times as hard and from another seed. In rev-vdW-DF2 its top was over 0.1 eV lower (about 14% of a typical barrier) in 24, and that much higher in 11. Only 10 of the lower ones were converged saddles that lead to the products, and those were at most 0.5 eV lower.", "As a test of the program alone, VASP made r²SCAN+rVV10 single points on the same structures for 1099 steps of smaller fragments without spin. Its barriers differed from our DFT code's by a mean 0.004 eV (0.6% of their mean size), and by at most 0.03."], "outcome": "The top is a saddle that was converged on DFT's forces, with a negative curvature along its mode. DFT relaxations from its two sides gave the structures before and after it. Those could stop at 0.05 eV/Å, so either may be a shelf and no true minimum.", "top_above_the_reactants_eV": {"rev-vdW-DF2": 0.61, "r²SCAN+rVV10": 0.58, "optB88-vdW": 0.63, "RPBE": 0.4, "range": "0.23 eV, 41% of their mean size (0.05 eV without RPBE)"}, "reaction_energy_eV": {"rev-vdW-DF2": 0.35, "r²SCAN+rVV10": 0.42, "optB88-vdW": 0.36, "RPBE": 0.18, "range": "0.24 eV, 73% of their mean size (0.07 eV without RPBE)", "signs": "agree"}, "rates": {"about": "By transition-state theory, at kT/h over the highest in free energy of the top and the two sides, with no tunnelling, diffusion or count of equivalent paths. Where two fragments meet, a constant is per site, and is to be multiplied by both coverages. The adsorbate's atoms vibrate harmonically on a rigid slab, with imaginary modes and those under 50 cm⁻¹ raised to that, which understates the entropy of what is loosely bound.", "°C": [200, 300, 400], "forward": {"rev-vdW-DF2_zero_point_change_to_the_top_eV": -0.02, "rev-vdW-DF2_prefactor_over_the_top_at_300_°C_per_s": "1.3e+13", "log10_rate_constant_per_s": {"rev-vdW-DF2": [6.8, 7.9, 8.7], "r²SCAN+rVV10": [7.1, 8.1, 8.9], "optB88-vdW": [6.5, 7.7, 8.5], "RPBE": [9.0, 9.8, 10.3], "range": [2.5, 2.1, 1.8], "range_without_RPBE": [0.6, 0.4, 0.4]}}, "backward": {"rev-vdW-DF2_zero_point_change_to_the_top_eV": 0.01, "rev-vdW-DF2_prefactor_over_the_top_at_300_°C_per_s": "2.2e+12", "log10_rate_constant_per_s": {"rev-vdW-DF2": [9.5, 10.0, 10.3], "r²SCAN+rVV10": [10.5, 10.8, 11.0], "optB88-vdW": [9.3, 9.8, 10.2], "RPBE": [9.9, 10.3, 10.6], "range": [1.2, 1.0, 0.8], "range_without_RPBE": [1.2, 1.0, 0.8]}}}, "in_rev-vdW-DF2": {"apart": {"SiClOC(CH3)(CHC(CH3)(O))*": "O to 1 Si; C to 1 Co (×2); Si to 2 Co and 2 Si; Cl to 1 Co", "acac*": "O to 1 Si (×2); C to 1 Co (×2)", "SiCl*": "Si to 2 Co and 3 Si; Cl to 1 Co"}, "along_the_path": {"before": {"eV_against_the_top_on_the_structures_mesh": -0.21, "parting_O14–Si15_Å": 1.84, "bonded": "O to 1 Si (×2); C to 1 Co (×2); Si to 2 Co and 2 Si"}, "top": {"eV_against_the_top_on_the_structures_mesh": 0.0, "parting_O14–Si15_Å": 2.92, "bonded": "O to 1 Si (×2); C to 1 Co (×2); Si to 2 Co and 3 Si"}, "after": {"eV_against_the_top_on_the_structures_mesh": -0.04, "parting_O14–Si15_Å": 3.53, "bonded": "O to 1 Si (×2); C to 1 Co (×2); Si to 3 Co and 2 Si"}}, "at_the_top": {"bonds_to_the_slab_Å": {"O6–Si(s)": [1.81], "C7–Co(s)": [2.1], "C9–Co(s)": [2.08], "O14–Si(s)": [1.72], "Si15–Co(s)": [2.17, 2.26], "Si15–Si(s)": [2.47, 2.71, 2.75]}, "own_bonds_Å": {"C1–C5": 1.49, "C5–O6": 1.33, "C5–C7": 1.41, "C7–C9": 1.46, "C9–C10": 1.51, "C9–O14": 1.41, "Si15–Cl16": 2.08}, "bader_charge_e": -1.22, "bader_charges_e": {"C1": 0.01, "C5": 0.64, "O6": -1.29, "C7": -0.12, "C9": 0.35, "C10": 0.02, "O14": -1.29, "Si15": 0.95, "Cl16": -0.72}, "work_function_eV": {"clean": 4.79, "with_it": 4.4}, "d_band_centre_of_the_bonded_atoms_when_clean_eV": -1.15, "largest_move_of_a_slab_atom_Å": 0.2, "wavenumbers_cm-1": "66 68 81 95 110 120 129 147 196 213 236 245 272 309 313 367 393 423 487 553 559 593 643 794 852 903 951 985 990 994 1074 1187 1211 1309 1329 1339 1391 1395 1402 1416 1454 2802 2901 2944 2977 3050 3064 3069", "structure_Å": "C1 0.00 0.00 3.17; H2 -0.77 0.18 3.93; H3 -0.02 0.88 2.50; H4 0.99 -0.08 3.64; C5 -0.35 -1.21 2.38; O6 -1.58 -1.21 1.88; C7 0.57 -2.25 2.14; H8 1.57 -2.12 2.56; C9 0.16 -3.60 1.76; C10 -1.10 -4.18 2.37; H11 -0.84 -4.49 3.40; H12 -1.94 -3.48 2.40; H13 -1.40 -5.11 1.84; O14 1.18 -4.58 1.78; Si15 3.94 -3.82 1.20; Cl16 4.06 -3.15 3.17; Si(s) -1.57 -1.47 0.08; Co(s) 0.53 -2.47 0.05; Si(s) 1.63 -4.74 0.13; Co(s) 3.09 -3.12 -0.77; Si(s) 5.38 -4.07 -0.79; Si(s) 4.74 -1.47 0.03; Co(s) 3.86 -5.60 -0.04"}}, "doubts": ["Some of these results are doubtful; see the notes after them."], "notes_on_the_results": {"doubts": ["On a rigid slab the saddle has no imaginary mode, so its lowest one is left out of the rates."]}, "run_times": ["a search for a fragment's poses with the learned potential PET-MAD (112 atoms): 603 s on 16 vCPUs (AMD EPYC).", "a search for a step's saddles with the learned potential PET-MAD (112 atoms): 1,214 s on 16 vCPUs (AMD EPYC).", "rev-vdW-DF2 search for a saddle and its ends in our DFT code, with the learned potential PET-MAD choosing the steps (112 atoms): 683 s on 16 vCPUs (AMD EPYC).", "rev-vdW-DF2 relaxation of a slab in our DFT code (96 atoms): 26 s on 16 vCPUs (AMD EPYC).", "rev-vdW-DF2 single point on a slab in our DFT code, with a search for lower electronic states, 3 runs (96 to 112 atoms): 18 to 656 s each on 16 vCPUs (AMD EPYC).", "r²SCAN+rVV10 single point on a slab in our DFT code, with a search for lower electronic states, 2 runs (96 to 112 atoms): 173 to 221 s each on 16 vCPUs (AMD EPYC).", "optB88-vdW single point on a slab in our DFT code, with a search for lower electronic states, 2 runs (96 to 112 atoms): 42 to 105 s each on 16 vCPUs (AMD EPYC).", "RPBE single point on a slab in our DFT code, with a search for lower electronic states, 2 runs (96 to 112 atoms): 36 to 70 s each on 16 vCPUs (AMD EPYC).", "searches for saddles and their ends with a learned potential, and not DFT (112 atoms): 30 s on one shared H100.", "rev-vdW-DF2 force constants of an adsorbate by finite differences in our DFT code, 3 runs (112 atoms): 712 to 957 s each on 16 vCPUs (AMD EPYC)."]}